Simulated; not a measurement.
{"material": "amorphous SiO₂/largely crystalline HfO₂ with an oxide layer of 50% Hg and 50% Ta", "family": "dipole layers between amorphous silica and largely crystalline hafnia", "design": {"dopant": "Hg", "codopant": "Ta", "share": 50}, "added_cations_1e14_per_cm2": {"Hg": 3.63, "Ta": 3.63}, "method": "Learned potentials made this structure. NEP89 quenched the two films, and PET-MAD relaxed them, and then, with every mass set to 25 u, melted the middle of the stack at 5000 K, held it at 3200 K for 4.5 ps, cooled it to 1400 K in 9 ps and then to 100 K, and relaxed it. r²SCAN at 500 eV (PAW, Γ point, dipole correction) then relaxed it for up to 12 steps, towards 0.12 eV/Å. Atoms tagged 0 stayed where the potentials put them, and those tagged 2 moved as one body. The undoped stacks' and crystalline oxides' values were calculated beforehand in the DFT code, with the same PAW files. A threshold shift is the vacuum step of a blank, which is the same stack with a layer of HfO₂, less this stack's.", "check_against_measurements": "This method missed its check: for six elements, differences between mean shifts were 0.32 V off, where 0.25 was allowed and predicting no change gives 0.44. That supports a large change's direction, and not its size. The other quantities are unchecked. No measured shift was compared for Hg.", "limits": "There is no silicon channel, gate metal or fixed charge, and the layer was put at the interface by hand. The potentials have no explicit long-range electrostatics. PET-MAD's energies favour large dipoles more than r²SCAN's do, so it probably exaggerates differences between layers. The slab's free faces can set its gap. The melt's height is fixed by an assumed volume for each oxide, which the added thickness mostly repeats.", "note": "This is one small glass. Its step scatters from glass to glass by 0.6 to 1.2 V, depending on the layer, so only the mean of many is a prediction. A state's shares are as the DFT code divides it among the atoms, and another division would give other shares.", "zero_of_the_shifts": "The blank only adds HfO₂ to HfO₂, which should shift nothing, yet its vacuum step lies 0.26 ± 0.05 V from that of the stack with no layer, for an unknown cause. So the zero of these shifts is unsure by about that much, and those from the blank were mostly more negative than the measured ones.", "left_out_of_the_mean_because": "the gap was under 0.2 eV", "r2SCAN": {"vacuum_step_hafnia_less_silica_eV": -2.041, "slab_gap_eV": 0.043, "highest_filled_state_shares": {"O": 0.9, "Si": 0.0, "Hf": 0.0, "Hg": 0.08, "Ta": 0.02}, "lowest_empty_state_shares": {"O": 0.5, "Si": 0.01, "Hf": 0.02, "Hg": 0.45, "Ta": 0.03}, "threshold_shift_V": 0.481, "largest_force_left_eV_per_angstrom": 1.706, "dopants": {"Hg": {"effective_coordination_number": 2.01, "oxygen_bond_angstrom": 2.078, "share_of_its_oxygens_on_Si": 0.11, "share_of_its_oxygens_on_Hf": 0.56}, "Ta": {"effective_coordination_number": 5.17, "oxygen_bond_angstrom": 1.939, "share_of_its_oxygens_on_Si": 0.25, "share_of_its_oxygens_on_Hf": 0.5}}, "Si_O_Si_bridges": 44, "oxygens_on_one_Si": 8, "O_O_bonds": 0}, "structure_from_the_learned_potentials": {"cell_angstrom": [10.5, 10.5, 30.0], "elements": "O O Si O O O O Si Si O O Si O O O Si O O Si Si Si O O Si O O O Si O O Si Si O O O O O Si Si O O O Si Si O O Si O O Si O O O O O O O O O Si O Si Si O O O O Si Si O O Si O Hf O Hf O Hf Hf O O Hf Hf O O O O Hf O O O O O O O Hf O Hf O Hf O Hf O O Hf O O Hf O O O Hf O Hf O O O O O Hf O O O Hf O O O O Hf Hf O Hf Hf Hf O O O Hf O O O O O Hf O O O O O Hg O O O Ta O Ta Ta O O Hg O O Hg Hg O Ta", "tags": "0111010001010011100100100000110011000100101011101110101000011010111101111122111211212222112221121111121221112222222211111211121212211212222112221111111111111111111111", "positions_angstrom": [[2.293, 9.936, 7.476], [6.515, 10.331, 10.914], [2.65, 7.505, 14.949], [2.62, 5.44, 11.211], [10.026, 10.475, 7.681], [8.318, 6.977, 10.247], [7.614, 9.796, 6.372], [3.198, 8.731, 6.881], [0.568, 2.601, 8.949], [3.667, 1.364, 12.648], [9.346, 1.275, 5.584], [3.528, 0.03, 11.684], [1.461, 1.271, 8.956], [9.196, 4.045, 5.715], [5.663, 3.079, 12.47], [6.8, 6.396, 10.04], [5.867, 7.584, 10.685], [6.15, 9.936, 8.528], [1.002, 10.329, 8.375], [7.033, 3.704, 11.904], [3.392, 6.002, 7.757], [3.493, 7.612, 8.034], [7.793, 0.205, 18.099], [0.441, 7.893, 6.081], [5.853, 1.203, 6.566], [0.282, 7.858, 7.722], [1.754, 5.787, 7.824], [6.083, 5.442, 7.023], [7.841, 4.197, 13.199], [4.127, 0.428, 10.182], [0.398, 6.431, 8.533], [9.341, 2.633, 6.504], [6.725, 4.939, 10.837], [3.701, 3.13, 10.755], [2.081, 8.043, 5.809], [0.166, 2.857, 7.407], [4.703, 9.292, 6.4], [2.907, 4.322, 10.038], [6.062, 10.117, 6.911], [10.09, 9.16, 5.5], [3.428, 4.072, 13.222], [6.029, 2.026, 9.027], [2.446, 5.346, 12.853], [9.2, 10.286, 6.276], [0.759, 9.443, 9.689], [1.462, 3.796, 9.546], [0.457, 9.773, 11.241], [9.614, 5.577, 7.937], [9.963, 0.538, 11.525], [4.089, 2.897, 12.308], [9.708, 2.418, 9.734], [6.267, 6.156, 8.466], [1.081, 4.942, 13.588], [4.55, 5.86, 6.556], [1.962, 10.088, 11.832], [10.116, 6.56, 5.569], [7.469, 5.895, 6.25], [5.995, 3.833, 7.027], [8.076, 2.392, 7.484], [5.697, 0.514, 9.679], [4.487, 9.307, 12.164], [9.087, 5.544, 6.361], [9.405, 2.052, 11.271], [3.85, 4.76, 8.727], [10.184, 8.445, 11.761], [9.541, 5.977, 12.415], [2.814, 6.83, 13.46], [9.67, 6.987, 11.2], [6.465, 2.39, 7.509], [7.817, 2.384, 11.348], [0.337, 6.546, 10.108], [6.017, 8.936, 11.651], [4.659, 2.972, 18.871], [8.144, 0.19, 20.142], [4.68, 0.502, 22.491], [8.172, 1.764, 24.07], [10.034, 2.8, 14.811], [1.431, 7.072, 20.544], [2.298, 5.622, 17.792], [6.418, 2.915, 24.499], [4.124, 5.652, 18.375], [1.044, 0.182, 20.103], [9.918, 4.35, 22.967], [10.079, 1.611, 19.711], [4.679, 5.752, 22.485], [9.925, 0.473, 24.444], [1.168, 0.507, 22.486], [4.674, 7.011, 24.067], [8.246, 5.754, 19.244], [7.231, 1.976, 20.124], [9.927, 8.165, 24.497], [8.175, 8.48, 22.683], [4.676, 8.479, 22.678], [4.165, 3.737, 16.006], [5.18, 8.804, 18.136], [4.672, 1.764, 24.07], [2.198, 1.896, 20.139], [4.721, 5.561, 20.262], [9.78, 4.054, 20.88], [4.617, 9.841, 16.517], [2.669, 6.255, 15.963], [1.169, 1.764, 24.068], [3.484, 7.147, 20.623], [1.169, 3.231, 22.677], [1.171, 7.015, 24.063], [2.623, 9.459, 20.82], [6.366, 9.464, 15.853], [8.085, 7.117, 20.588], [6.428, 0.474, 24.441], [4.672, 3.226, 22.675], [2.921, 5.722, 24.429], [9.924, 9.602, 22.97], [8.167, 5.757, 22.486], [2.92, 4.345, 22.964], [8.169, 3.23, 22.679], [1.163, 5.755, 22.483], [2.039, 3.529, 17.833], [6.435, 9.753, 20.92], [10.417, 6.472, 17.337], [4.683, 8.899, 20.127], [10.036, 7.3, 20.873], [2.922, 8.162, 24.495], [3.342, 4.152, 20.914], [4.191, 2.068, 20.544], [6.009, 7.208, 20.42], [6.422, 5.722, 24.443], [4.4, 0.383, 19.64], [6.422, 8.164, 24.5], [7.442, 8.773, 17.388], [6.427, 9.597, 22.972], [8.18, 0.506, 22.488], [0.701, 3.353, 19.545], [8.088, 3.742, 19.789], [6.42, 4.349, 22.969], [1.324, 5.325, 19.639], [9.919, 2.916, 24.497], [2.922, 0.473, 24.437], [8.173, 7.012, 24.071], [2.921, 2.914, 24.495], [9.898, 9.87, 20.915], [7.546, 6.804, 16.963], [1.174, 8.482, 22.673], [9.918, 5.723, 24.439], [2.925, 9.598, 22.97], [3.801, 8.596, 15.195], [10.162, 3.099, 12.21], [1.805, 7.561, 18.527], [1.301, 8.351, 15.45], [9.082, 5.128, 15.365], [5.373, 5.275, 15.328], [7.053, 8.639, 12.834], [8.13, 8.643, 19.323], [6.414, 4.448, 20.831], [8.765, 5.385, 17.171], [5.137, 1.26, 16.774], [0.483, 8.354, 17.158], [3.76, 2.53, 17.252], [9.306, 8.888, 16.643], [9.72, 3.868, 18.242], [7.367, 2.031, 17.348], [7.287, 4.053, 17.595], [0.828, 9.884, 18.276], [1.043, 1.84, 15.585], [6.452, 7.183, 14.107], [2.663, 1.029, 16.511], [9.742, 4.348, 13.644]]}, "structure_after_r2SCAN": {"cell_angstrom": [10.5, 10.5, 30.0], "elements": "O O Si O O O O Si Si O O Si O O O Si O O Si Si Si O O Si O O O Si O O Si Si O O O O O Si Si O O O Si Si O O Si O O Si O O O O O O O O O Si O Si Si O O O O Si Si O O Si O Hf O Hf O Hf Hf O O Hf Hf O O O O Hf O O O O O O O Hf O Hf O Hf O Hf O O Hf O O Hf O O O Hf O Hf O O O O O Hf O O O Hf O O O O Hf Hf O Hf Hf Hf O O O Hf O O O O O Hf O O O O O Hg O O O Ta O Ta Ta O O Hg O O Hg Hg O Ta", "tags": "0111010001010011100100100000110011000100101011101110101000011010111101111122111211212222112221121111121221112222222211111211121212211212222112221111111111111111111111", "positions_angstrom": [[2.293, 9.936, 7.476], [6.494, 10.315, 10.921], [3.49, 7.295, 14.894], [2.78, 5.435, 11.158], [10.026, 10.475, 7.681], [8.331, 7.051, 10.218], [7.614, 9.796, 6.372], [3.198, 8.731, 6.881], [0.568, 2.601, 8.949], [3.804, 1.318, 12.63], [9.346, 1.275, 5.584], [3.556, 0.01, 11.659], [1.461, 1.271, 8.956], [9.196, 4.045, 5.715], [5.708, 3.207, 12.516], [6.833, 6.403, 10.017], [5.857, 7.552, 10.661], [6.15, 9.936, 8.528], [1.002, 10.329, 8.375], [7.108, 3.783, 11.981], [3.392, 6.002, 7.757], [3.493, 7.612, 8.034], [8.581, -0.151, 18.025], [0.441, 7.893, 6.081], [5.853, 1.203, 6.566], [0.282, 7.858, 7.722], [1.754, 5.787, 7.824], [6.083, 5.442, 7.023], [7.96, 4.262, 13.289], [4.124, 0.396, 10.152], [0.398, 6.431, 8.533], [9.341, 2.633, 6.504], [6.837, 4.979, 10.872], [3.773, 3.082, 10.731], [2.081, 8.043, 5.809], [0.166, 2.857, 7.407], [4.703, 9.292, 6.4], [2.956, 4.268, 10.019], [6.062, 10.117, 6.911], [10.09, 9.16, 5.5], [3.356, 3.926, 13.203], [6.029, 2.026, 9.027], [2.677, 5.341, 12.785], [9.2, 10.286, 6.276], [0.763, 9.457, 9.703], [1.478, 3.772, 9.583], [0.481, 9.82, 11.243], [9.614, 5.577, 7.937], [9.998, 0.594, 11.555], [4.167, 2.862, 12.286], [9.676, 2.406, 9.693], [6.267, 6.156, 8.466], [1.215, 5.249, 13.412], [4.55, 5.86, 6.556], [1.98, 10.129, 11.839], [10.116, 6.56, 5.569], [7.469, 5.895, 6.25], [5.995, 3.833, 7.027], [8.076, 2.392, 7.484], [5.698, 0.512, 9.666], [4.47, 9.251, 12.136], [9.087, 5.544, 6.361], [9.43, 2.083, 11.241], [3.85, 4.76, 8.727], [10.188, 8.497, 11.763], [9.498, 6.082, 12.422], [3.384, 6.673, 13.395], [9.679, 7.061, 11.16], [6.465, 2.39, 7.509], [7.864, 2.429, 11.452], [0.348, 6.548, 10.118], [5.984, 8.894, 11.603], [5.476, 2.616, 18.581], [9.093, -0.126, 20.06], [5.626, 0.152, 22.355], [9.118, 1.414, 23.934], [10.558, 2.727, 14.452], [2.31, 6.677, 20.53], [3.192, 5.392, 17.716], [7.364, 2.565, 24.363], [5.057, 5.407, 18.224], [2.001, -0.116, 20.03], [10.864, 4.0, 22.832], [10.963, 1.286, 19.589], [5.625, 5.402, 22.35], [10.871, 0.124, 24.308], [2.115, 0.158, 22.351], [5.62, 6.662, 23.932], [9.248, 5.441, 19.121], [8.057, 1.622, 20.042], [10.874, 7.815, 24.361], [9.121, 8.13, 22.548], [5.623, 8.129, 22.543], [5.235, 3.593, 15.756], [6.163, 8.373, 18.075], [5.619, 1.414, 23.934], [3.12, 1.601, 19.941], [5.633, 5.278, 20.143], [10.694, 3.708, 20.707], [5.582, 9.447, 16.499], [3.562, 6.04, 15.89], [2.116, 1.415, 23.933], [4.376, 6.842, 20.496], [2.115, 2.882, 22.542], [2.117, 6.665, 23.928], [3.582, 9.198, 20.7], [7.329, 9.11, 15.827], [9.01, 6.753, 20.548], [7.375, 0.124, 24.306], [5.618, 2.876, 22.54], [3.868, 5.372, 24.294], [10.871, 9.252, 22.835], [9.114, 5.408, 22.351], [3.867, 3.995, 22.829], [9.116, 2.881, 22.544], [2.11, 5.405, 22.348], [2.935, 3.363, 17.621], [7.38, 9.412, 20.79], [11.349, 6.097, 17.144], [5.61, 8.599, 20.062], [10.941, 6.961, 20.849], [3.868, 7.812, 24.36], [4.324, 3.809, 20.752], [5.153, 1.738, 20.294], [6.951, 6.882, 20.304], [7.369, 5.372, 24.307], [5.34, 0.026, 19.408], [7.368, 7.814, 24.365], [8.335, 8.398, 17.454], [7.374, 9.248, 22.837], [9.126, 0.157, 22.353], [1.608, 3.013, 19.387], [8.932, 3.357, 19.698], [7.367, 3.999, 22.834], [2.224, 4.973, 19.541], [10.866, 2.566, 24.361], [3.868, 0.123, 24.302], [9.12, 6.662, 23.936], [3.867, 2.564, 24.359], [10.859, 9.544, 20.783], [8.204, 6.31, 16.885], [2.12, 8.132, 22.538], [10.865, 5.374, 24.304], [3.871, 9.248, 22.834], [4.758, 8.275, 15.108], [10.255, 3.239, 12.03], [2.579, 7.274, 18.487], [2.22, 8.213, 15.435], [9.629, 4.778, 15.354], [6.713, 5.16, 15.983], [7.072, 8.62, 12.758], [9.131, 8.291, 19.278], [7.342, 4.139, 20.684], [9.776, 5.039, 17.198], [5.833, 0.897, 16.555], [1.388, 8.126, 17.119], [4.569, 2.354, 16.911], [10.14, 8.434, 16.62], [10.638, 3.507, 18.014], [8.017, 1.674, 17.26], [8.14, 3.69, 17.671], [1.764, 9.666, 18.119], [1.65, 1.951, 15.3], [7.15, 7.223, 14.219], [3.263, 1.123, 16.146], [9.978, 4.428, 13.485]]}, "run_times": ["melt and quench of 2 cells with the learned potential PET-MAD, 64 runs (166 atoms): 2,967 to 5,848 s each on 4 vCPUs (AMD EPYC, Intel Xeon).", "r²SCAN relaxation, 120 runs (166 atoms): 178 to 1,209 s each on 16 vCPUs (AMD EPYC, Intel Xeon).", "HSE06 single point, 3 runs (166 atoms): 631 to 930 s each on 16 vCPUs (AMD EPYC, Intel Xeon)."]}